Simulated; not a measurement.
{"formula": "Sr2FeTaO6", "space_group": "P2_1/c", "property": "barrier to an ion's migration", "of": {"ion": "O", "charge": -2, "mechanism": "vacancy", "path": "the easiest"}, "method": {"name": "r²SCAN+U (U = 2.5 eV on Fe) in a supercell, on paths from nudged elastic bands in the learned potential PET-OMat", "program": "The DFT code, with UPET 0.3.1 and ASE 3.30 for the paths", "known_error": "For doubly charged ions in magnets we have compared only two barriers with measurements, and r²SCAN+U was within the measured range for Co in CoO, and 0.4 eV above it for Ni in NiO, where half of that came from a saddle that ended in a higher electronic state."}, "notes": ["The barrier is the least energy, above the lowest form of one isolated vacancy, at which the hops that were found join into an endless path. The energy to make the vacancy, its binding to other defects, and zero-point motion are left out.", "The supercell has 80 atoms and repeats every 11.2 Å, with the crystal's lattice held. The vacancy is made by removing O²⁻, against a uniform background charge, so no polaron goes with it.", "The potential's own figures and the size corrections come from structures that the learned potential PET-OMat relaxed and DFT didn't. The potential was trained on PBE, and has no notion of charge.", "Each energy has its own size correction, for the strain between the defect and its periodic copies, which the potential finds in a cell of 320 atoms. By a sum over point charges, the charge's interaction with its copies makes the barrier too high by about 0.5 eV divided by the static permittivity, which wasn't calculated.", "The limiting hop is that of DFT's path, and needn't be the one that sets the potential's own barrier.", "An element's sites are numbered in the order in which the structure lists them.", "The search follows a limited number of forms and hops, and can miss a lower path.", "Fixed settings of the search for hops, unless a run says otherwise: BFGS relaxes the defect's forms to 0.015 eV/Å or for 150 steps, whichever comes first. Each hop is first relaxed halfway along, in up to 5 of the roomiest ways past the atoms in between. Only hops that may bear on a barrier, and a few more, get a band, by one of those ways. Another way gets one only if its middle lies below that band's top, so a lower way can be missed. A band starts with 5 to 9 images between its ends, and has springs of 1 eV/Å² and the improved tangent. FIRE moves it to 0.3 eV/Å or for 25 steps, and then, with its top image climbing and looser limits for the others, to 0.04 eV/Å or for 80 steps. A band that passes a resting place is split there. A top image that hasn't settled is then moved on its own, by BFGS. A hop is given up if its ends relax to other places, if over 0.12 eV/Å is left on its top image, or if an atom jumps over 2.2 Å between images. In a larger cell BFGS relaxes each form and saddle to 0.01 eV/Å or for 110 steps, with a saddle kept from moving along its unstable mode, or along its band if none is found. It counts as lost there if its fastest atom's distance to one of its 4 nearest neighbours changes by over 0.3 Å. Any band still running 120 minutes into the search is stopped, and so is any relaxation at 180 minutes.", "Fixed settings of the denser bands in PET-OMat: up to 12 hops that still have no saddle, and may decide the easiest path or the barrier that was asked for, get such bands from two starts, and keep the lower. Those have 7 to 35 images between their ends, whatever number the run has set, and springs of 5 eV/Å². FIRE moves them whole for up to 250 steps, and only then do their top images climb, by BFGS. They are given up 220 minutes into the search, and in this potential the search's other two limits on time are 180 minutes longer than usual.", "Fixed settings of DFT's correction of a hop: it takes up to 10 quasi-Newton steps, which start from the potential's force constants and move no atom over 0.2 Å. They end once the next is predicted to change the energy by under 0.02 eV, or 0.06 after the last that is allowed, and that change is added. A saddle whose first forces reach 0.15 eV/Å (rms) is also tested by a step off it, if any step is left.", "The values leave out spin–orbit coupling.", "The remaining notes are on the crystal's structure and ground state.", "In our tests on oxides, the gap in r²SCAN with a U missed measured ones by 0.5 eV on average, and was about as often too wide as too narrow.", "r²SCAN+U can choose the wrong magnetic order, or give one to a crystal that really has none."], "caution": "Some of these results are doubtful; see the notes after them.", "structure": {"cell": {"a": 5.634, "b": 5.613, "c": 9.724, "beta": 125.41}, "sites": [["Sr", "4e", 0.2473, 0.0087, 0.7497], ["Fe", "2a", 0, 0, 0], ["Ta", "2d", 0.5, 0, 0.5], ["O", "4e", 0.2141, 0.2343, 0.4748], ["O", "4e", 0.2408, 0.7386, 0.4746], ["O", "4e", 0.3012, 0.0034, 0.2525]], "relaxed_in": "r²SCAN+U (U = 2.5 eV on Fe)", "starting_structure": "a calculated one from the Materials Project"}, "values": {"barrier_eV": 0.85, "path_crosses_the_crystal": "along b", "hops_calculated_in_DFT": [{"between": "O1 and O2", "length_Å": 2.84, "direction": "in the ab plane", "saddle_above_the_lowest_form_eV": 0.85}, {"between": "O3 and O1", "length_Å": 2.86, "saddle_above_the_lowest_form_eV": 0.86}, {"between": "O3 and O1", "length_Å": 2.86, "saddle_above_the_lowest_form_eV": 0.86}, {"between": "O1 and O2", "length_Å": 2.88, "saddle_above_the_lowest_form_eV": 0.87}, {"between": "O3 and O2", "length_Å": 2.86, "saddle_above_the_lowest_form_eV": 0.87}, {"between": "O3 and O2", "length_Å": 2.85, "saddle_above_the_lowest_form_eV": 0.87}], "energy_above_the_lowest_form_eV": {"O3": 0.0, "O1": 0.0, "O2": 0.02}, "neighbours_of_the_moving_ion": {"at_the_limiting_saddle": "1 Fe at 1.83 Å and 2 Sr at 2.35 to 2.42 Å", "nearest_other_atom_there": "O at 2.76 Å", "nearest_Fe_there_had_they_not_moved": "1.73 Å", "nearest_Fe_when_it_is_on_its_lattice_site": "1 at 2.02 Å"}, "size_correction_in_the_barrier_eV": -0.07, "by_the_learned_potential_alone": {"barrier_eV": 0.99, "energies_along_the_limiting_hop_without_size_correction_eV": [0.02, 0.24, 0.83, 1.08, 0.77, 0.2, 0.02], "limiting_hop_bows_by_Å": 0.2}}, "ground_state": {"method": "r²SCAN+U", "program": "dft", "energy_above_hull_meV_per_atom": 0, "magnetic_order": "antiferromagnetic"}, "notes_on_the_results": {"notes": ["As the potential relaxes it, without DFT, the vacancy is lowest at O3. It is 0.03 eV higher at O1 and 0.03 eV higher at O2.", "The path also needs 2 other kinds of hop, with lower saddles, which this calculation left to the potential.", "The supercell's net moment is 0.0 μB with the vacancy at rest, and 0.0 at the saddle. Each was started from one pattern of spins, and other states of the spins or orbitals, which weren't searched, could shift the barrier.", "On the potential's vacancy and saddle, r²SCAN+U found forces of 0.65 eV/Å (rms). Relaxing them in r²SCAN+U moved atoms by up to 0.18 Å. That took 2 steps for the vacancy and 3 steps for the saddle.", "Of 22 candidate hops, the potential has a finished band for 12. With no correction for the cell's size, it has the limiting hop's top at 1.08 eV. The lowest hops that this calculation left to the potential are one from O3 to O1, of 2.81 Å, with its top at 0.24 eV; one from O1 to O2, of 2.79 Å in the ab plane, at 0.25 eV; one from O1 to O2, of 2.82 Å, at 0.30 eV. Those with no finished band include one from O1 to O2, of 3.56 Å along [101], whose roughly relaxed middle lies at 2.16 eV.", "Joining hops into one network in all three directions takes 0.86 eV, by a calculation that rests partly on structures which only the potential relaxed.", "To the potential this lattice is stretched, with a mean tension of 1.1 GPa, which can shift its own values. PET-OMat learned the oxides and fluorides of Fe with a Hubbard U. PET-OMat takes no spins as input, and learned mostly from parallel ones.", "In the supercell the potential has 1.06 eV for the saddle that limits its own easiest path, and on the same structures, with no atom moved, a second potential, MACE-MPA-0, has 1.17 eV."]}, "run_times": {"this_property": ["The learned potential PET-OMat, relaxations and nudged elastic bands for a vacancy's hops, then single points of the smaller cell in MACE-MPA-0 (79 atoms, at least 12 paths, minima and saddles relaxed again with 319 atoms): 9.2 min on 16 vCPUs (AMD EPYC).", "The learned potential PET-OMat, finite-difference Hessian to precondition DFT's steps, 9 runs (79 atoms): 41 to 48 s each on 4 vCPUs (Intel Xeon), summing to 6.6 min.", "r²SCAN+U single point, 40 runs (79 atoms, 1 k-point, spin-polarised, charged cell): 24 to 71 s each on 4 vCPUs (AMD EPYC), summing to 32 min.", "Together these used 5.0 vCPU-hours."]}}